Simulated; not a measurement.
{"formula": "Pd4Au3Sb", "space_group": "I4/mmm", "property": "plasma frequency and Fermi velocity", "method": {"name": "r²SCAN", "program": "The DFT code and BoltzTraP2 26.3.1", "known_error": "In our tests on 28 metals, its plasma frequencies missed the measured ones by 13% in the median and were mostly too high, most of all in the magnets Fe and FeSn, at 1.7 and 2.6 times the measured."}, "notes": ["BoltzTraP2 interpolated the bands from 387 irreducible k-points. The sums over the Fermi surface are at 300 K, without spin–orbit coupling. The plasma frequency is Drude's, unscreened. All electrons are taken to have one mean free path λ, which isn't calculated. Correlations that make electrons heavier are left out."], "caution": "The crystal's structure or ground state is in some doubt; see the notes after the results.", "values": {"plasma_frequency_eV": 5.36, "rms_fermi_velocity_1e5_m_per_s": 7.28, "resistivity_times_mean_free_path_1e-16_ohm_m2": 12.9, "lowest_plasma_frequency_eV": 4.67, "highest_plasma_frequency_eV": 5.67, "resistivity_times_mean_free_path_along_best_axis_1e-16_ohm_m2": 11.4, "resistivity_times_mean_free_path_along_worst_axis_1e-16_ohm_m2": 17.6}, "structure": {"cell": {"a": 4.752, "c": 11.788}, "sites": [["Pd", "8g", 0, 0.5, 0.1218], ["Au", "2a", 0, 0, 0], ["Au", "4e", 0, 0, 0.2465], ["Sb", "2b", 0, 0, 0.5]], "relaxed_in": "r²SCAN", "starting_structure": "a calculated one from the Alexandria database"}, "ground_state": {"method": "r²SCAN", "program": "dft", "energy_above_hull_meV_per_atom": 40, "magnetic_order": "none"}, "notes_on_the_results": {"notes": ["The plasma frequency is 5.67 eV in the ab plane and 4.67 along c, with a root mean square of 5.36. On their own k-mesh, these sums have 0.34 states per eV and atom at the Fermi level.", "The resistivity times λ is 11.4 × 10⁻¹⁶ Ω m² in the ab plane and 17.6 along c, with a harmonic mean of 12.9.", "The remaining notes are on the crystal's structure and ground state.", "The crystal's relaxation moved far from the starting structure."]}, "run_times": {"this_property": ["r²SCAN single point with band energies, 2 runs (8 atoms, 400 k-points): 31 s (bands at 65 k-points) and 49 s (bands at 153 k-points) on 4 vCPUs (Intel Xeon).", "r²SCAN single point with band energies, 3 runs (8 atoms, 400 k-points): from 18 s (bands at 387 k-points) to 29 s (bands at 320 k-points) on 16 vCPUs (Intel Xeon), summing to 74 s.", "BoltzTraP2, band interpolation and Boltzmann transport, 3 runs (8 atoms, 6 bands): from 9 s (65 irreducible k-points) to 12 s (387 irreducible k-points) on 4 vCPUs (AMD EPYC), summing to 30 s.", "Together these used 27 vCPU-minutes."]}}